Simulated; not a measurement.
{"formula": "Nd2CoPtO6", "space_group": "P2_1/c", "property": "barrier to an ion's migration", "of": {"ion": "Nd", "charge": 3, "mechanism": "interstitial", "path": "the easiest"}, "method": {"name": "a search for hops in the learned potential PET-OMat, which gave no path to be calculated in r²SCAN+U (U = 2.3 eV on Co)", "program": "UPET 0.3.1 and ASE 3.30", "known_error": "For insulators' own interstitials we have compared only four barriers with measurements, and plain r²SCAN was 0.2 to 0.4 eV too low for F in three fluorites, and 0.06 for Ag in AgBr; none of those tests was on a magnet."}, "notes": ["Within one search, any second potential only recalculates the energies, with no atom moved, and its figures aren't given here.", "The values leave out spin–orbit coupling.", "The remaining notes are on the crystal's structure and ground state.", "Nd is calculated as trivalent, with its 4f electrons held in the core, so their moment and levels are left out. Its PAW file is pslibrary's, regenerated with an added f projector that was set by agreement with VASP.", "VASP's runs for spin–orbit coupling didn't start from the ground state's filling of the orbitals, and with a U they may have ended in others.", "In our tests on oxides, the gap in r²SCAN with a U missed measured ones by 0.5 eV on average, and was about as often too wide as too narrow.", "The ground state's values with spin–orbit coupling are our DFT code's without it, plus the changes that VASP finds in r²SCAN+U, since our DFT code can't add it with our PAW files that hold 4f electrons in the core.", "r²SCAN+U can choose the wrong magnetic order, or give one to a crystal that really has none."], "structure": {"cell": {"a": 5.44, "b": 5.801, "c": 9.505, "beta": 124.87}, "sites": [["Nd", "4e", 0.2695, 0.067, 0.7501], ["Co", "2a", 0, 0, 0], ["Pt", "2d", 0.5, 0, 0.5], ["O", "4e", 0.151, 0.0314, 0.2511], ["O", "4e", 0.2469, 0.6953, 0.0498], ["O", "4e", 0.363, 0.2047, 0.0524]], "relaxed_in": "r²SCAN+U (U = 2.3 eV on Co)", "starting_structure": "a calculated one from the Open Quantum Materials Database"}, "values": {"barrier_eV": null}, "ground_state": {"method": "r²SCAN+U", "program": "our DFT code", "energy_above_hull_meV_per_atom": 0, "magnetic_order_without_4f_moments": "antiferromagnetic"}, "notes_on_the_results": {"notes": ["No barrier is given, since in the learned potential PET-OMat the extra Nd takes a site of Pt and pushes that atom out, which would then move on in its place.", "The search ran in the learned potential PET-OMat, in a supercell of 80 atoms that repeats every 10.9 Å, with the crystal's lattice held. The interstitial and its saddles were then relaxed again in a cell of 320 atoms (15.9 Å), whose energies are given. The potential has no notion of charge.", "The interstitial can rest in several forms. Form A is at (0.50, 0.00, 0.50), with 6 O at 2.26 to 2.34 Å and 1 Pt at 2.81 Å (2 atoms of Co and Pt have moved up to 2.9 Å). Form B, which is 0.39 eV higher, is at (0.00, 0.00, 0.00), with 6 O at 2.23 to 2.28 Å and 1 Co at 3.12 Å (1 atom of Co has moved 3.3 Å).", "Energies are counted from the interstitial's lowest form. The interstitial's lowest hops are one from form B to form B, in which 2 atoms move together, by 3.73 and 3.32 Å, with its saddle at 3.46 eV; one from form B to form B, in which 2 atoms move together, by 3.32 and 3.23 Å, at 3.59 eV; one from form A to form B, in which 2 atoms move together, by 3.39 and 3.23 Å, at 3.79 eV; one from form A to form A, of 5.44 Å along a, at 3.90 eV; one from form B to form B, in which 2 atoms move together, by 3.73 and 3.12 Å, at 4.29 eV. Of 34 candidate hops, 5 were followed to a saddle.", "As the potential relaxes them, without DFT, the hops that it followed to a saddle cross the crystal in the bc plane at 3.46 eV, which fails a check and may be far off. That figure doesn't count as a value. Halfway along, and roughly relaxed by the potential in the smaller cell, one hop whose saddle wasn't reached lies at 2.80 eV. The search broke down there, so that is no result. Its band had its highest image at 3.63 eV when given up, which is no result either. Every barrier, place, length and energy here, but the perfect crystal's, comes from structures that the learned potential relaxed and DFT didn't."]}, "run_times": {"this_property": ["The learned potential PET-OMat, relaxations and nudged elastic bands for an interstitial's hops, then single points of the smaller cell in MACE-MPA-0 (81 atoms, at least 5 paths, minima and saddles relaxed again with 321 atoms): 4.0 h on 16 vCPUs (AMD EPYC)."]}}